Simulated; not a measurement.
{"what": "The passage of one Mo atom through monolayer 1T-PtSe₂ with one Se vacancy in the upper face.", "series": ["Metals through monolayer 1T-PtSe₂ with one Se vacancy in the upper face (the metal changes)", "Mo through openings in monolayer 1T-PtSe₂ (the opening changes)", "Mo through sheets with one chalcogen vacancy in the upper face (the sheet changes)"], "method": "Plane-wave PAW DFT in our DFT code, with a smooth cutoff about 570 eV, Gaussian smearing of 0.01 eV, a dipole correction and a search for lower electronic states at each minimum and top. Structures, and every value that names no other method, are from r²SCAN+rVV10 on Γ alone, at its own lattice constant. The values of HSE06+rVV10, rev-vdW-DF2, RPBE are single points at those structures, and not their own minima or saddles. HSE06's rVV10 has our DFT code's own fitted damping. RPBE has no dispersion. Each value under energies includes the change that r²SCAN+rVV10 gave on a Γ-centred 3×3 k-mesh. The periodic cell is neutral, with one guest, and the sheet free-standing, with no substrate, metal film or field. Energies are static, with no zero-point or thermal terms, and with collinear spin and no spin–orbit coupling.", "search": "The learned potential PET-MAD-S 1.6 proposed the structures: it dropped the atom on up to ten spots of each face (or of one, where they're alike) and put it at 16 random places in the sheet, all within 2.7 Å of the defect's middle, and relaxed 15 ways through, of which 1 had its minima relaxed in DFT. The minima and tops given here were then relaxed in r²SCAN+rVV10, with every atom free and the cell fixed, the tops by a climbing elastic band. The atom was also dropped into the widest channel in r²SCAN+rVV10 itself. The path is the lowest over all those hops, which may be joined through copies by symmetry. Hops that looked far lower than the highest weren't climbed. No path was tried on which the atom stays behind in place of one of the sheet's, so a lower route may exist.", "lab_check": "The barriers are unchecked, as we found no measured one for a metal's passage through a known opening. Against related measurements, mostly on supported sheets or bulk crystals, r²SCAN+rVV10 missed two of our marks. Taking a top under the free atom's energy plus 0.3 eV as passable, it gave 4 of 5 reported outcomes (3 of them inferred with DFT's help), but not the only one that was blocked, Au at bilayer silica. For K on graphene it gave a binding 46% (0.46 eV) stronger, and a height just over 7% lower, than those on graphite, against marks of 25% and 7%. It met our marks on 6 bond lengths in graphene's holes (1.2% off on average; 4 are EXAFS fits of N-doped carbon powders) and on adatoms' sites and magnetism (5 of 6 right, but not Co's site).", "known_errors": "The search can miss a lower path or minimum. A second one, with other random starts and twice the effort, moved 5 of 58 random cases' barriers by over 0.1 eV: one down by 0.4 eV (53%), and four up by 8 to 14%. Another learned potential led DFT to a barrier over 0.1 eV lower in 2 of 27 (by 4 to 5%), and to such a deeper minimum in 1 of 28 (by 7% of its binding). Cells about twice as large moved 10 barriers by 0.05 eV on average (1.5% of their mean, but 45% of the smallest), and their binding energies by up to 7%, though the cases that depend most on the k-mesh weren't among them. In 4 cases VASP, on the same structures, differed by up to 0.02 eV in the barrier (at most 8%) and up to 0.13 eV in the binding energy (29% of that one).", "definitions": "A minimum counts if the guest has pulled none of the sheet's atoms from its place and lies within 3.5 Å of the defect's axis, or else only where no other was found. A landing is the lowest such one that an atom dropped from that side relaxed into, which can lie within the sheet, or at which the proposed paths stopped at over 1.8 Å from the middle on that side, if the way from there has the same top. A barrier is the path's top over that landing, so it leaves out the energy to get away again afterwards. The binding energy is the free atom's and the empty sheet's, less that of the deepest minimum that counts, which needn't lie on the path. A height is over the sheet's middle plane, as that lies about the atom. The solid metal is bcc Mo.", "empty_sheet": {"cell": "Pt16Se31", "unstrained_lattice_constant_A": 3.684, "faces_are_alike": false, "widest_straight_channel_radius_to_the_nuclei_A": 2.09, "cell_moment_muB": {"r²SCAN+rVV10": 0.0, "HSE06+rVV10": 0.0, "rev-vdW-DF2": 0.0, "RPBE": 0.0}, "highest_filled_and_lowest_empty_level_from_the_upper_vacuum_eV": {"r²SCAN+rVV10": [-5.75, -4.65], "HSE06+rVV10": [-5.93, -4.52]}, "about": "This is the lowest form that was found from starts near the plain cut. One whose atoms have hopped to other sites could be lower.", "largest_move_as_the_opening_relaxed_A": 0.09}, "free_atom_moment_muB": {"r²SCAN+rVV10": 6.0, "HSE06+rVV10": 6.0, "rev-vdW-DF2": 6.0, "RPBE": 6.0}, "outcome": "On the way from below the atom meets a trap, out of which it has to climb about 0.8 eV in r²SCAN+rVV10, more than the barrier from that side. A negative barrier means that those single points put the top's structure under the landing's, so that they show no barrier at that structure. In r²SCAN+rVV10 the cell's moment is 2 μB at the upper landing and 6 at the top, so the barrier assumes that the spin changes freely on the way.", "energies": {"barrier_from_above_eV": {"r²SCAN+rVV10": 2.75, "HSE06+rVV10": 2.8, "rev-vdW-DF2": 2.5, "RPBE": 2.24}, "barrier_from_below_eV": {"r²SCAN+rVV10": 0.22, "HSE06+rVV10": 0.26, "rev-vdW-DF2": -0.05, "RPBE": 0.14}, "binding_energy_eV": {"r²SCAN+rVV10": 4.21, "HSE06+rVV10": 4.24, "rev-vdW-DF2": 4.46, "RPBE": 3.31}, "top_over_the_free_atom_eV": {"r²SCAN+rVV10": -1.46, "HSE06+rVV10": -1.44, "rev-vdW-DF2": -1.96, "RPBE": -1.07}, "deepest_minimum_over_the_solid_metal_eV": {"r²SCAN+rVV10": 1.78}, "top_over_the_solid_metal_eV": {"r²SCAN+rVV10": 4.53}}, "agreement": {"barrier_from_above": "The 4 functionals span 0.56 eV (20% of r²SCAN+rVV10's value), and agree on the sign.", "binding_energy": "The 4 functionals span 1.15 eV (27% of r²SCAN+rVV10's value), and agree on the sign.", "top_over_the_free_atom": "The 4 functionals span 0.89 eV (61% of r²SCAN+rVV10's value), and agree on the sign."}, "rates": {"about": "log₁₀ of the passages a second of an atom at the upper landing, by Arrhenius's law with an assumed, and not calculated, attempt frequency of 10¹³ per second. It leaves out getting away on the far side, and the atom's leaving by easier ways.", "at_100_C": {"r²SCAN+rVV10": -24.1, "HSE06+rVV10": -24.8, "rev-vdW-DF2": -20.8, "RPBE": -17.3, "spread_in_decades": 7.6}, "at_400_C": {"r²SCAN+rVV10": -7.6, "HSE06+rVV10": -8.0, "rev-vdW-DF2": -5.7, "RPBE": -3.8, "spread_in_decades": 4.2}}, "landing_from_above": {"height_A": 1.19, "nearest_neighbours_A": {"Pt": [2.48, 2.48, 2.49]}, "guest_hirshfeld_moment_muB": 2.01, "guest_bader_charge_e": 1.03, "largest_move_of_a_sheet_atom_A": 0.17, "cell_moment_muB": {"r²SCAN+rVV10": 2.0, "HSE06+rVV10": 2.0, "rev-vdW-DF2": 2.0, "RPBE": 2.0}, "highest_filled_and_lowest_empty_level_from_the_upper_vacuum_eV": {"r²SCAN+rVV10": [-5.59, -5.04], "HSE06+rVV10": [-5.93, -4.59]}}, "landing_from_below": {"height_A": -2.8, "nearest_neighbours_A": {"Se": [2.56, 2.56, 2.57]}, "guest_hirshfeld_moment_muB": 3.9, "guest_bader_charge_e": 0.74, "largest_move_of_a_sheet_atom_A": 0.15, "cell_moment_muB": {"r²SCAN+rVV10": 6.0, "HSE06+rVV10": 6.0, "rev-vdW-DF2": 6.0, "RPBE": 6.0}, "about_the_moments": "On the finer k-mesh r²SCAN+rVV10 gives the cell 5.14 μB, so these moments, and the splitting of any levels, come partly from the coarser one.", "highest_filled_and_lowest_empty_level_from_the_upper_vacuum_eV": {"r²SCAN+rVV10": [-5.21, -4.75], "HSE06+rVV10": [-5.42, -4.64]}}, "top_of_the_path": {"height_A": -2.18, "nearest_neighbours_A": {"Se": [2.4, 2.43, 2.46], "Pt": [2.93, 3.05, 3.05]}, "guest_hirshfeld_moment_muB": 3.01, "guest_bader_charge_e": 0.87, "largest_move_of_a_sheet_atom_A": 0.5, "cell_moment_muB": {"r²SCAN+rVV10": 6.0, "HSE06+rVV10": 6.0, "rev-vdW-DF2": 4.0, "RPBE": 6.0}, "highest_filled_and_lowest_empty_level_from_the_upper_vacuum_eV": {"r²SCAN+rVV10": [-5.03, -4.76], "HSE06+rVV10": [-5.29, -4.6]}, "energy_of_bending_the_sheet_alone_eV": 1.03}, "lower_minimum_with_an_atom_of_the_sheet_out_of_its_place": {"under_the_deepest_that_counts_eV": 1.17, "height_A": -0.22, "from_the_axis_A": 2.19, "nearest_neighbours_A": {"Se": [2.48, 2.5, 2.62, 2.67, 2.69], "Pt": [2.5]}, "sheet_bonds_opened": ["Pt–Se from 2.47 to 3.51 Å", "Pt–Se from 2.50 to 3.56 Å", "Pt–Se from 2.52 to 5.08 Å", "Pt–Se from 2.47 to 3.40 Å", "Pt–Se from 2.50 to 3.69 Å"], "sheet_bonds_made": ["Pt–Pt from 3.62 to 2.56 Å", "Pt–Pt from 3.62 to 2.56 Å"]}, "path": {"about": "From above to below, in r²SCAN+rVV10, without the finer mesh. Energies count from the landing from above, and the images' include the smearing's entropy.", "steps": [{"minimum_eV": 0.0, "height_A": 1.19, "nearest_neighbours_A": {"Pt": [2.48, 2.48, 2.49]}}, {"hop": "climbed", "top_eV": 2.69, "images_height_A": [1.19, 0.58, 0.07, -0.12, -0.5, -1.45, -2.18, -2.8], "images_eV": [0.0, 1.22, 0.66, 0.79, 1.22, 1.82, 2.69, 2.4], "images_cell_moment_muB": [2.0, 2.0, 0.0, 0.0, 2.0, 4.0, 6.0, 6.0], "its_dips_relaxed": [{"minimum_eV": 0.38, "height_A": 0.22, "nearest_neighbours_A": {"Pt": [2.43, 2.64, 2.64], "Se": [2.49, 2.49]}}]}, {"minimum_eV": 2.4, "height_A": -2.8, "nearest_neighbours_A": {"Se": [2.56, 2.56, 2.57]}}], "crosses_this_far_from_the_axis_A": 0.5}, "structures": {"about": "Cartesian positions in Å, from r²SCAN+rVV10, of the guest and of 24 of the sheet's atoms about its way.", "cell": [[14.737, 0.0, 0.0], [-7.368, 12.763, 0.0], [0.0, 0.0, 17.0]], "empty": ["Pt -1.81 1.04 -0.08", "Se -1.84 -1.06 -1.37", "Se -1.80 3.12 1.31", "Se -3.71 2.14 -1.32", "Pt 1.83 -5.30 0.03", "Pt 0.00 -2.09 -0.08", "Se 1.81 -3.12 1.31", "Se 0.00 -4.29 -1.31", "Pt 1.81 1.04 -0.08", "Se 3.61 0.00 1.31", "Se 1.84 -1.06 -1.37", "Pt 0.00 4.24 -0.02", "Se 1.80 3.13 1.31", "Se 0.00 2.12 -1.37", "Pt 3.67 -2.12 -0.02", "Se 3.67 -4.26 -1.32", "Se 3.71 2.14 -1.32", "Pt -5.50 1.06 0.03", "Se -3.61 0.00 1.31", "Se -5.52 -1.05 -1.32", "Pt -1.83 -5.30 0.03", "Pt -3.67 -2.12 -0.02", "Se -1.81 -3.12 1.31", "Se -3.67 -4.26 -1.32"], "landing_from_above": ["Mo -0.01 0.00 1.15", "Pt -1.87 1.08 -0.08", "Se -1.85 -1.07 -1.37", "Se -1.82 3.15 1.32", "Se -3.83 2.21 -1.41", "Pt 1.84 -5.32 0.03", "Pt 0.00 -2.16 -0.08", "Se 1.82 -3.15 1.32", "Se 0.00 -4.42 -1.41", "Pt 1.87 1.08 -0.09", "Se 3.64 0.00 1.32", "Se 1.85 -1.07 -1.37", "Pt 0.00 4.25 -0.01", "Se 1.82 3.15 1.32", "Se 0.00 2.14 -1.37", "Pt 3.68 -2.13 -0.01", "Se 3.68 -4.26 -1.31", "Se 3.84 2.21 -1.41", "Pt -5.53 1.07 0.03", "Se -3.64 0.00 1.32", "Se -5.53 -1.06 -1.31", "Pt -1.84 -5.32 0.03", "Pt -3.68 -2.13 -0.01", "Se -1.82 -3.15 1.32", "Se -3.68 -4.26 -1.31"], "landing_from_below": ["Mo 0.00 0.00 -2.93", "Pt -1.81 1.05 -0.19", "Se -1.85 -1.07 -1.52", "Se -1.80 3.07 1.27", "Se -3.75 2.17 -1.35", "Pt 1.83 -5.30 0.03", "Pt 0.00 -2.09 -0.19", "Se 1.76 -3.10 1.27", "Se 0.00 -4.33 -1.35", "Pt 1.81 1.05 -0.19", "Se 3.56 0.02 1.27", "Se 1.85 -1.07 -1.52", "Pt 0.00 4.27 0.02", "Se 1.80 3.07 1.27", "Se 0.00 2.14 -1.52", "Pt 3.69 -2.13 0.02", "Se 3.70 -4.26 -1.28", "Se 3.75 2.17 -1.35", "Pt -5.51 1.06 0.03", "Se -3.56 0.02 1.27", "Se -5.54 -1.07 -1.28", "Pt -1.83 -5.30 0.03", "Pt -3.69 -2.13 0.02", "Se -1.76 -3.10 1.27", "Se -3.70 -4.26 -1.28"], "top_of_the_path": ["Mo -0.05 -0.09 -2.37", "Pt -1.89 1.09 -0.24", "Se -2.19 -0.95 -1.71", "Se -1.81 3.07 1.27", "Se -3.89 2.26 -1.41", "Pt 1.84 -5.31 0.05", "Pt 0.07 -2.11 -0.24", "Se 1.76 -3.12 1.29", "Se 0.01 -4.43 -1.41", "Pt 1.84 1.03 -0.25", "Se 3.55 0.03 1.28", "Se 1.97 -1.15 -1.52", "Pt 0.01 4.27 0.04", "Se 1.80 3.04 1.26", "Se -0.05 2.22 -1.54", "Pt 3.73 -2.16 0.11", "Se 3.73 -4.27 -1.23", "Se 3.80 2.18 -1.37", "Pt -5.52 1.07 0.03", "Se -3.58 0.03 1.25", "Se -5.55 -1.07 -1.28", "Pt -1.82 -5.31 0.03", "Pt -3.67 -2.14 0.00", "Se -1.72 -3.09 1.21", "Se -3.69 -4.28 -1.29"]}, "run_times": ["relaxation with r²SCAN+rVV10 in our DFT code (3 atoms): 9 s on 8 vCPUs (AMD EPYC).", "starting structures, relaxed by the learned potential PET-MAD-S 1.6 (47 atoms): 26 s on 4 vCPUs (AMD EPYC).", "r²SCAN+rVV10 relaxations in our DFT code, with searches for lower electronic states, 23 runs (47 to 48 atoms): 102 to 1,059 s each on 16 vCPUs (AMD EPYC, Intel Xeon).", "a search for resting places and paths, by the learned potential PET-MAD-S 1.6 (48 atoms): 755 s on 8 vCPUs (Intel Xeon).", "r²SCAN+rVV10 climbing elastic band in our DFT code, with a search for lower electronic states at its top (48 atoms): 3,602 s on 16 vCPUs (AMD EPYC).", "single points in our DFT code, with searches for lower electronic states, by r²SCAN+rVV10, rev-vdW-DF2, RPBE, 5 runs (1 to 48 atoms): 42 to 2,220 s each on 16 vCPUs (AMD EPYC, Intel Xeon).", "HSE06+rVV10 single point in our DFT code, started from r²SCAN+rVV10's, with searches for lower electronic states, 5 runs (1 to 48 atoms): 19 to 71 s each on one H200.", "single points in our DFT code, with searches for lower electronic states, by r²SCAN+rVV10 (47 atoms): 130 s on 16 vCPUs (AMD EPYC).", "r²SCAN+rVV10 relaxation of the solid metal in our DFT code (1 atoms): 11 s on 8 vCPUs (AMD EPYC)."]}